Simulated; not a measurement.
{"material": "Ti₃Ga on AlN(000-1)", "family": "contacts to nitride semiconductors", "design": {"semiconductor": "AlN", "face": "(000-1)", "contact": "Ti3Ga"}, "name": "Ti₃Ga on AlN(000-1)", "semiconductor": "AlN", "semiconductor_face": "(000-1)", "contact": "Ti3Ga", "contact_structure": "relaxed from COD 1523233", "contact_space_group": "P6_3/mmc", "spin": "none, so any magnetic order is left out", "terminating_element": null, "segregated_element": null, "method": "Periodic cells of alternating semiconductor and contact, each with two interfaces and its own orientation of the contact, which takes the strain. The learned potential PET-MAD chose each cell's endings and arrangement. Our DFT code then relaxed all but the semiconductor's middle in r²SCAN (PAW, 480 eV). A barrier joins r²SCAN's Fermi level to the bulk's HSE06 band edges through the electrostatic potential in that middle, with spin–orbit coupling in the valence edge. It is the named face's, and the interface energy is the mean of that face's and the opposite one's. The interface energy is against the bulk semiconductor and the strained contact, whose strain energy is the learned potential's, at the chemical potentials given, which are in the middle of any range that is left free, and against the pure element for any added atoms. That with no reservoir has each cell at the potentials that favour it least, of those that the two crystals allow. A relaxation has settled once its forces are under 0.12 eV/Å and the next step promises under 0.03 eV, or once they are under 0.35 eV/Å and two steps have gained under 0.03 eV.", "check_against_measurements": {"summary": "This method failed its comparison with measurements on such contacts. Against published electron barriers of 13 contacts on GaN and AlN, it was 1.16 eV off (root mean square), though studies of n-type and p-type layers differ by more than that among themselves. Within one study, the difference between two contacts was 1.00 eV off, which is worse than the 0.42 eV of predicting none. AlGaN₂, BN, most compounds and interface energies are unchecked. That comparison came before the search was made to favour stoichiometric faces, and a rerun of most of its cases was still worse than predicting none. The calculated gaps of GaN and AlN are 3.15 and 5.61 eV, against a measured 3.43 (Liu et al., MRS Proceedings) and 6.02 (Physical Review B 82, 075208, 2010). So these values are this method's, and aren't known to be a real contact's.", "properties": {}}, "notes": ["on this polar face the barrier is rough, as the potential's slope in the semiconductor's middle is followed in a straight line to the face", "every interface is clean and at 0 K; the search lets the outer 3 to 4 Å of each crystal mix, which for a reactive metal can take up most or all of the contact, as that may be only 11 Å thick", "the search is short and can miss the lowest arrangement, and the barriers have no image lowering or band bending", "the k-mesh is shifted to leave out the zone's centre, so states at a band's very edge aren't sampled; a negative barrier means that the Fermi level lies in the band, and its size is rough", "VASP supplied the band edges' small steps from the k-mesh to the true extrema, and the spin–orbit shift", "in choosing the cells, any more or less N than a stoichiometric face has was priced at whichever end of the semiconductor's range of chemical potentials favours it least", "the search could add or remove outer atoms, so the element that meets the contact needn't be the one that usually ends this face"], "electron_barrier_eV": 0.68, "hole_barrier_eV": 4.93, "hse06_band_gap_eV": 5.61, "interface_energy_J_per_m2": 1.52, "interface_energy_with_no_reservoir_J_per_m2": 1.59, "values_are": "means over the cells", "cells_without_a_result": 0, "barrier_standard_error_eV": 0.19, "barrier_standard_error_is": "from the 0.27 eV by which such a contact's cells usually scatter", "chemical_potentials_against_the_elements_eV": {"Al": -1.63, "N": -1.63, "Ti": -0.24, "Ga": -0.72}, "cells": [{"contact_face": "(10-10)", "contact_strains_percent": [0.9, -5.3], "area_angstrom2": 50.1, "formula": "Al54Ga11N54Ti31", "electron_barrier_eV": 0.64, "hole_barrier_eV": 4.97, "interface_energy_J_per_m2": 1.77, "rough_electron_barrier_at_the_opposite_face_eV": 2.82, "k_mesh": [6, 4, 1], "largest_force_eV_per_angstrom": 0.049, "relaxation_settled": true, "thickest_mixed_layer_angstrom": 0.0, "contact_atoms": 42, "contact_atoms_over_3.6_angstrom_from_the_semiconductors": 27, "structure_from_the_learned_potential": {"lattice_angstrom": [[4.659, 2.69, 0.0], [-4.659, 8.069, 0.0], [0.604, 4.208, 36.341]], "species": ["Ti", "Ti", "Ti", "Ti", "Ti", "Ti", "Ti", "Ti", "Ga", "Ga", "Ga", "Ti", "Al", "Al", "Al", "Al", "Al", "Al", "N", "N", "N", "N", "N", "N", "Al", "Al", "Al", "Al", "Al", "Al", "N", "N", "N", "N", "N", "N", "Al", "Al", "Al", "Al", "Al", "Al", "N", "N", "N", "N", "N", "N", "Al", "Al", "Al", "Al", "Al", "Al", "N", "N", "N", "N", "N", "N", "Al", "Al", "Al", "Al", "Al", "Al", "N", "N", "N", "N", "N", "N", "Al", "Al", "Al", "Al", "Al", "Al", "N", "N", "N", "N", "N", "N", "Al", "Al", "Al", "Al", "Al", "Al", "N", "N", "N", "N", "N", "N", "Al", "Al", "Al", "Al", "Al", "Al", "N", "N", "N", "N", "N", "N", "Al", "Al", "Al", "Al", "Al", "Al", "N", "N", "N", "N", "N", "N", "Ti", "Ti", "Ti", "Ti", "Ti", "Ti", "Ga", "Ga", "Ti", "Ti", "Ti", "Ti", "Ga", "Ga", "Ti", "Ti", "Ti", "Ti", "Ti", "Ti", "Ti", "Ti", "Ga", "Ga", "Ti", "Ti", "Ti", "Ti", "Ga", "Ga"], "cartesian_positions_angstrom": [[-0.672, 3.194, -15.052], [1.666, 4.543, -15.05], [-0.718, 8.548, -15.03], [-3.089, 7.176, -14.99], [2.841, 2.544, -13.343], [0.522, 6.556, -13.339], [-1.845, 5.186, -13.296], [0.468, 1.177, -13.293], [-1.936, 7.84, -12.728], [2.862, 5.234, -12.712], [0.548, 3.896, -12.592], [0.3, 9.135, -12.378], [-0.024, 0.103, -10.304], [-3.028, 5.306, -10.301], [1.539, 2.703, -10.286], [0.004, 5.361, -10.287], [-1.578, 8.055, -10.244], [3.094, 5.371, -10.153], [0.043, 8.99, -9.834], [1.545, 0.927, -9.659], [-1.53, 6.254, -9.658], [1.531, 6.257, -9.628], [3.08, 3.575, -9.627], [-0.009, 3.581, -9.618], [0.019, 8.977, -7.805], [1.549, 0.91, -7.746], [-1.543, 6.267, -7.745], [1.54, 6.271, -7.719], [3.095, 3.577, -7.719], [0.0, 3.587, -7.709], [-1.534, 8.08, -7.225], [0.005, 10.749, -7.194], [-3.112, 5.388, -7.194], [3.1, 5.376, -7.163], [-0.005, 5.377, -7.148], [1.548, 2.686, -7.148], [1.549, 8.075, -5.27], [-1.546, 8.073, -5.284], [3.106, 5.379, -5.253], [-0.002, 5.381, -5.249], [0.004, -0.007, -5.27], [1.554, 2.687, -5.249], [-0.003, 8.964, -4.69], [1.557, 0.889, -4.694], [1.553, 6.282, -4.687], [-1.558, 6.283, -4.694], [3.111, 3.583, -4.687], [-0.001, 3.586, -4.68], [0.0, 8.966, -2.781], [1.553, 0.897, -2.781], [1.553, 6.276, -2.781], [-1.553, 6.276, -2.781], [3.106, 3.586, -2.781], [0.0, 3.586, -2.781], [1.553, 8.069, -2.193], [-1.553, 8.069, -2.193], [3.106, 5.38, -2.193], [0.0, 5.38, -2.193], [0.0, 0.0, -2.193], [1.553, 2.69, -2.193], [1.553, 8.069, -0.294], [-1.553, 8.069, -0.294], [3.106, 5.38, -0.294], [0.0, 5.38, -0.294], [0.0, 0.0, -0.294], [1.553, 2.69, -0.294], [0.0, 8.966, 0.294], [1.553, 0.897, 0.294], [1.553, 6.276, 0.294], [-1.553, 6.276, 0.294], [3.106, 3.586, 0.294], [0.0, 3.586, 0.294], [0.0, 8.966, 2.193], [1.553, 0.897, 2.193], [1.553, 6.276, 2.193], [-1.553, 6.276, 2.193], [3.106, 3.586, 2.193], [0.0, 3.586, 2.193], [1.553, 8.069, 2.781], [-1.553, 8.069, 2.781], [3.106, 5.38, 2.781], [0.0, 5.38, 2.781], [0.0, 0.0, 2.781], [1.553, 2.69, 2.781], [1.554, 8.069, 4.66], [-1.552, 8.07, 4.66], [3.106, 5.38, 4.661], [0.001, 5.38, 4.662], [0.001, 0.0, 4.66], [1.554, 2.69, 4.661], [0.001, 8.965, 5.291], [1.553, 0.896, 5.291], [1.553, 6.276, 5.294], [-1.553, 6.276, 5.293], [3.107, 3.587, 5.293], [-0.0, 3.585, 5.292], [-0.002, 3.584, 7.158], [1.551, 0.898, 7.156], [0.002, 8.966, 7.158], [-1.555, 6.276, 7.16], [3.107, 3.589, 7.161], [1.552, 6.275, 7.162], [-1.553, 8.073, 7.796], [-0.002, 5.376, 7.797], [1.554, 2.69, 7.798], [-4.657, 8.068, 7.802], [1.553, 8.068, 7.806], [-1.554, 2.691, 7.808], [-1.561, 8.094, 9.643], [-0.018, 5.35, 9.645], [1.586, 2.702, 9.647], [-0.001, 10.737, 9.653], [-3.086, 5.382, 9.66], [3.091, 5.396, 9.664], [-1.555, 6.289, 10.353], [3.113, 3.589, 10.361], [0.008, 3.574, 10.37], [1.541, 6.267, 10.368], [1.556, 0.906, 10.368], [0.005, 8.964, 10.379], [0.032, 1.777, 11.755], [-0.008, 7.128, 11.76], [-3.047, 7.252, 11.94], [1.443, 4.497, 11.952], [-1.537, 9.842, 12.062], [-1.49, 4.518, 12.089], [1.18, 8.152, 13.793], [3.274, 3.998, 13.817], [1.04, 2.549, 13.949], [-1.143, 6.76, 13.983], [-0.057, 10.139, 14.901], [2.157, 6.043, 14.922], [-2.369, 8.75, 15.417], [-0.131, 4.644, 15.364], [2.239, 3.365, 16.295], [-0.053, 7.412, 16.277], [-0.13, 1.981, 16.285], [-2.432, 6.048, 16.284], [-3.598, 8.053, 17.84], [-1.291, 4.002, 17.828], [-1.223, 9.423, 17.849], [1.076, 5.373, 17.816], [1.063, 2.675, 18.754], [-1.252, 6.714, 18.745], [3.384, 4.019, 18.92], [1.079, 8.06, 18.904], [-2.42, 8.733, 20.276], [-0.095, 4.693, 20.27], [-0.089, 10.073, 20.47], [2.232, 6.041, 20.467]]}, "structure_relaxed_in_r2scan": {"lattice_angstrom": [[4.659, 2.69, 0.0], [-4.659, 8.069, 0.0], [0.662, 4.153, 36.28]], "species": ["Ti", "Ti", "Ti", "Ti", "Ti", "Ti", "Ti", "Ti", "Ga", "Ga", "Ga", "Ti", "Al", "Al", "Al", "Al", "Al", "Al", "N", "N", "N", "N", "N", "N", "Al", "Al", "Al", "Al", "Al", "Al", "N", "N", "N", "N", "N", "N", "Al", "Al", "Al", "Al", "Al", "Al", "N", "N", "N", "N", "N", "N", "Al", "Al", "Al", "Al", "Al", "Al", "N", "N", "N", "N", "N", "N", "Al", "Al", "Al", "Al", "Al", "Al", "N", "N", "N", "N", "N", "N", "Al", "Al", "Al", "Al", "Al", "Al", "N", "N", "N", "N", "N", "N", "Al", "Al", "Al", "Al", "Al", "Al", "N", "N", "N", "N", "N", "N", "Al", "Al", "Al", "Al", "Al", "Al", "N", "N", "N", "N", "N", "N", "Al", "Al", "Al", "Al", "Al", "Al", "N", "N", "N", "N", "N", "N", "Ti", "Ti", "Ti", "Ti", "Ti", "Ti", "Ga", "Ga", "Ti", "Ti", "Ti", "Ti", "Ga", "Ga", "Ti", "Ti", "Ti", "Ti", "Ti", "Ti", "Ti", "Ti", "Ga", "Ga", "Ti", "Ti", "Ti", "Ti", "Ga", "Ga"], "cartesian_positions_angstrom": [[-0.69, 3.186, -15.018], [1.65, 4.528, -15.035], [-0.722, 8.546, -15.042], [-3.11, 7.155, -15.01], [2.848, 2.579, -13.316], [0.555, 6.553, -13.326], [-1.827, 5.191, -13.259], [0.478, 1.196, -13.265], [-1.919, 7.856, -12.733], [2.858, 5.233, -12.688], [0.539, 3.895, -12.585], [0.324, 9.151, -12.412], [-0.034, 0.104, -10.352], [-3.032, 5.296, -10.35], [1.538, 2.697, -10.309], [-0.001, 5.363, -10.31], [-1.579, 8.054, -10.273], [3.092, 5.371, -10.19], [0.04, 8.988, -9.826], [1.543, 0.92, -9.657], [-1.537, 6.255, -9.656], [1.532, 6.253, -9.625], [3.076, 3.579, -9.625], [-0.011, 3.579, -9.618], [0.021, 8.977, -7.848], [1.548, 0.907, -7.774], [-1.545, 6.266, -7.774], [1.539, 6.272, -7.745], [3.096, 3.576, -7.745], [0.001, 3.586, -7.738], [-1.533, 8.081, -7.213], [0.004, 10.747, -7.182], [-3.113, 5.388, -7.183], [3.1, 5.376, -7.152], [-0.006, 5.376, -7.141], [1.548, 2.685, -7.141], [1.547, 8.076, -5.284], [-1.544, 8.074, -5.3], [3.105, 5.378, -5.265], [-0.003, 5.382, -5.261], [0.003, -0.008, -5.284], [1.553, 2.686, -5.261], [-0.002, 8.965, -4.674], [1.557, 0.888, -4.679], [1.553, 6.282, -4.672], [-1.559, 6.283, -4.679], [3.11, 3.583, -4.672], [-0.0, 3.586, -4.665], [0.0, 8.966, -2.781], [1.553, 0.897, -2.781], [1.553, 6.276, -2.781], [-1.553, 6.276, -2.781], [3.106, 3.586, -2.781], [0.0, 3.586, -2.781], [1.553, 8.069, -2.193], [-1.553, 8.069, -2.193], [3.106, 5.38, -2.193], [0.0, 5.38, -2.193], [0.0, 0.0, -2.193], [1.553, 2.69, -2.193], [1.553, 8.069, -0.294], [-1.553, 8.069, -0.294], [3.106, 5.38, -0.294], [0.0, 5.38, -0.294], [0.0, 0.0, -0.294], [1.553, 2.69, -0.294], [0.0, 8.966, 0.294], [1.553, 0.897, 0.294], [1.553, 6.276, 0.294], [-1.553, 6.276, 0.294], [3.106, 3.586, 0.294], [0.0, 3.586, 0.294], [0.0, 8.966, 2.193], [1.553, 0.897, 2.193], [1.553, 6.276, 2.193], [-1.553, 6.276, 2.193], [3.106, 3.586, 2.193], [0.0, 3.586, 2.193], [1.553, 8.069, 2.781], [-1.553, 8.069, 2.781], [3.106, 5.38, 2.781], [0.0, 5.38, 2.781], [0.0, 0.0, 2.781], [1.553, 2.69, 2.781], [1.55, 8.073, 4.673], [-1.556, 8.073, 4.674], [3.103, 5.383, 4.674], [-0.003, 5.383, 4.674], [-0.003, 0.004, 4.674], [1.55, 2.693, 4.674], [-0.003, 8.97, 5.276], [1.549, 0.901, 5.276], [1.55, 6.28, 5.276], [-1.556, 6.28, 5.276], [3.103, 3.591, 5.279], [-0.003, 3.59, 5.277], [-0.006, 3.59, 7.169], [1.546, 0.904, 7.169], [-0.004, 8.973, 7.169], [-1.558, 6.284, 7.168], [3.102, 3.594, 7.173], [1.549, 6.283, 7.168], [-1.559, 8.078, 7.763], [-0.005, 5.386, 7.762], [1.548, 2.696, 7.768], [-4.664, 8.076, 7.773], [1.549, 8.075, 7.767], [-1.559, 2.698, 7.773], [-1.565, 8.092, 9.645], [-0.01, 5.376, 9.643], [1.564, 2.706, 9.653], [-0.01, 10.751, 9.662], [-3.099, 5.392, 9.654], [3.086, 5.397, 9.662], [-1.562, 6.288, 10.28], [3.094, 3.592, 10.298], [-0.006, 3.601, 10.291], [1.543, 6.284, 10.296], [1.554, 0.904, 10.297], [-0.003, 8.972, 10.294], [0.016, 1.816, 11.721], [-0.016, 7.171, 11.721], [-3.055, 7.25, 11.894], [1.477, 4.505, 11.903], [-1.593, 9.859, 11.948], [-1.476, 4.535, 11.936], [1.315, 8.059, 13.737], [3.298, 3.859, 13.774], [1.003, 2.502, 13.906], [-1.024, 6.721, 13.924], [-0.008, 9.999, 14.811], [2.252, 5.95, 14.862], [-2.349, 8.668, 15.373], [-0.067, 4.584, 15.376], [2.286, 3.282, 16.272], [-0.006, 7.34, 16.229], [-0.09, 1.912, 16.233], [-2.377, 5.966, 16.238], [-3.555, 7.981, 17.8], [-1.24, 3.944, 17.823], [-1.179, 9.35, 17.808], [1.132, 5.322, 17.784], [1.104, 2.606, 18.698], [-1.209, 6.651, 18.695], [3.427, 3.948, 18.895], [1.117, 7.995, 18.891], [-2.374, 8.669, 20.242], [-0.036, 4.639, 20.245], [-0.045, 10.019, 20.457], [2.288, 5.978, 20.458]]}}, {"contact_face": "(0001)", "contact_strains_percent": [-5.3, -5.3], "area_angstrom2": 25.1, "formula": "Al27Ga7N27Ti20", "electron_barrier_eV": 0.72, "hole_barrier_eV": 4.89, "interface_energy_J_per_m2": 1.26, "rough_electron_barrier_at_the_opposite_face_eV": 2.92, "k_mesh": [6, 6, 1], "largest_force_eV_per_angstrom": 0.055, "relaxation_settled": true, "thickest_mixed_layer_angstrom": 0.0, "contact_atoms": 27, "contact_atoms_over_3.6_angstrom_from_the_semiconductors": 20, "structure_from_the_learned_potential": {"lattice_angstrom": [[4.659, 2.69, 0.0], [-4.659, 2.69, 0.0], [1.601, -1.11, 39.115]], "species": ["Ga", "Ti", "Ti", "Ti", "Ga", "Ti", "Ti", "Ga", "Al", "Al", "Al", "N", "N", "N", "Al", "Al", "Al", "N", "N", "N", "Al", "Al", "Al", "N", "N", "N", "Al", "Al", "Al", "N", "N", "N", "Al", "Al", "Al", "N", "N", "N", "Al", "Al", "Al", "N", "N", "N", "Al", "Al", "Al", "N", "N", "N", "Al", "Al", "Al", "N", "N", "N", "Al", "Al", "Al", "N", "N", "N", "Ti", "Ti", "Ti", "Ti", "Ti", "Ti", "Ga", "Ti", "Ti", "Ga", "Ti", "Ga", "Ti", "Ti", "Ti", "Ti", "Ti", "Ga", "Ti"], "cartesian_positions_angstrom": [[-1.612, 2.905, -15.274], [0.706, 1.539, -15.276], [0.714, 4.22, -15.147], [3.015, 2.894, -15.124], [4.51, 2.762, -12.906], [-0.151, 2.745, -12.88], [2.159, 1.33, -12.853], [2.185, 4.022, -12.622], [-1.57, 2.669, -10.263], [1.554, 2.71, -10.258], [-0.019, 0.015, -10.258], [1.552, 0.904, -9.692], [-0.013, 3.586, -9.686], [-1.554, 0.895, -9.627], [1.556, 0.9, -7.75], [-0.003, 3.584, -7.747], [-1.553, 0.896, -7.725], [-4.651, 2.687, -7.181], [1.547, 2.688, -7.176], [-1.554, 2.694, -7.175], [-1.553, 2.692, -5.261], [0.003, -0.002, -5.263], [1.552, 2.688, -5.262], [1.552, 0.896, -4.687], [-1.552, 0.896, -4.692], [0.0, 3.586, -4.687], [1.553, 0.897, -2.781], [-1.553, 0.897, -2.781], [0.0, 3.586, -2.781], [-1.553, 2.69, -2.193], [0.0, 0.0, -2.193], [1.553, 2.69, -2.193], [-1.553, 2.69, -0.294], [0.0, 0.0, -0.294], [1.553, 2.69, -0.294], [1.553, 0.897, 0.294], [-1.553, 0.897, 0.294], [0.0, 3.586, 0.294], [1.553, 0.897, 2.193], [-1.553, 0.897, 2.193], [0.0, 3.586, 2.193], [-1.553, 2.69, 2.781], [0.0, 0.0, 2.781], [1.553, 2.69, 2.781], [-1.552, 2.69, 4.661], [0.001, 0.001, 4.662], [1.554, 2.69, 4.661], [1.554, 0.896, 5.293], [-1.553, 0.896, 5.292], [0.0, 3.587, 5.293], [1.554, 0.897, 7.16], [3.105, 3.587, 7.16], [0.0, 3.588, 7.16], [0.0, 0.002, 7.8], [-1.551, 2.69, 7.801], [1.552, 2.69, 7.801], [-0.0, 0.018, 9.651], [-1.535, 2.684, 9.653], [1.54, 2.682, 9.653], [-3.101, 3.585, 10.367], [3.103, 3.584, 10.37], [0.001, 3.593, 10.37], [1.551, 4.484, 11.863], [3.106, 1.794, 11.881], [-0.002, 1.782, 12.057], [-2.308, 3.136, 14.176], [0.008, 4.546, 14.175], [2.319, 3.147, 14.185], [0.011, 1.831, 14.591], [-1.525, 1.82, 16.756], [0.773, 0.498, 16.756], [3.113, 1.822, 16.703], [0.773, 3.157, 16.759], [0.01, 1.829, 19.121], [-2.309, 3.192, 19.12], [2.356, 3.144, 19.128], [-0.023, 4.518, 19.131], [-1.515, 1.822, 21.502], [0.761, 0.506, 21.507], [3.11, 1.823, 21.535], [0.778, 3.168, 21.526]]}, "structure_relaxed_in_r2scan": {"lattice_angstrom": [[4.659, 2.69, 0.0], [-4.659, 2.69, 0.0], [1.638, -1.122, 39.088]], "species": ["Ga", "Ti", "Ti", "Ti", "Ga", "Ti", "Ti", "Ga", "Al", "Al", "Al", "N", "N", "N", "Al", "Al", "Al", "N", "N", "N", "Al", "Al", "Al", "N", "N", "N", "Al", "Al", "Al", "N", "N", "N", "Al", "Al", "Al", "N", "N", "N", "Al", "Al", "Al", "N", "N", "N", "Al", "Al", "Al", "N", "N", "N", "Al", "Al", "Al", "N", "N", "N", "Al", "Al", "Al", "N", "N", "N", "Ti", "Ti", "Ti", "Ti", "Ti", "Ti", "Ga", "Ti", "Ti", "Ga", "Ti", "Ga", "Ti", "Ti", "Ti", "Ti", "Ti", "Ga", "Ti"], "cartesian_positions_angstrom": [[-1.674, 2.879, -15.332], [0.651, 1.519, -15.412], [0.657, 4.204, -15.175], [2.949, 2.872, -15.13], [4.416, 2.69, -12.866], [-0.24, 2.664, -13.025], [2.08, 1.257, -12.956], [2.097, 3.951, -12.695], [-1.551, 2.704, -10.326], [1.548, 2.695, -10.301], [-0.007, 0.018, -10.271], [1.559, 0.901, -9.674], [0.004, 3.596, -9.666], [-1.556, 0.911, -9.662], [1.564, 0.902, -7.772], [0.005, 3.588, -7.77], [-1.55, 0.905, -7.771], [-4.652, 2.695, -7.174], [1.559, 2.693, -7.168], [-1.547, 2.695, -7.165], [-1.549, 2.693, -5.274], [0.004, 0.003, -5.278], [1.557, 2.692, -5.276], [1.556, 0.899, -4.673], [-1.549, 0.898, -4.674], [0.004, 3.589, -4.674], [1.553, 0.897, -2.781], [-1.553, 0.897, -2.781], [0.0, 3.586, -2.781], [-1.553, 2.69, -2.193], [0.0, 0.0, -2.193], [1.553, 2.69, -2.193], [-1.553, 2.69, -0.294], [0.0, 0.0, -0.294], [1.553, 2.69, -0.294], [1.553, 0.897, 0.294], [-1.553, 0.897, 0.294], [0.0, 3.586, 0.294], [1.553, 0.897, 2.193], [-1.553, 0.897, 2.193], [0.0, 3.586, 2.193], [-1.553, 2.69, 2.781], [0.0, 0.0, 2.781], [1.553, 2.69, 2.781], [-1.553, 2.691, 4.674], [0.0, 0.001, 4.674], [1.553, 2.691, 4.674], [1.553, 0.898, 5.278], [-1.553, 0.898, 5.278], [0.0, 3.588, 5.278], [1.554, 0.898, 7.17], [3.105, 3.588, 7.17], [0.0, 3.59, 7.17], [0.0, 0.003, 7.769], [-1.552, 2.692, 7.769], [1.552, 2.692, 7.769], [-0.001, 0.02, 9.655], [-1.536, 2.686, 9.655], [1.539, 2.683, 9.655], [-3.104, 3.587, 10.3], [3.104, 3.589, 10.3], [0.001, 3.592, 10.299], [1.557, 4.489, 11.815], [3.106, 1.799, 11.829], [0.0, 1.798, 12.0], [-2.308, 3.14, 14.14], [-0.003, 4.52, 14.154], [2.328, 3.136, 14.153], [0.009, 1.81, 14.517], [-1.519, 1.813, 16.687], [0.767, 0.487, 16.695], [3.111, 1.812, 16.652], [0.771, 3.141, 16.704], [0.007, 1.814, 19.058], [-2.307, 3.186, 19.032], [2.353, 3.128, 19.065], [-0.031, 4.5, 19.079], [-1.515, 1.799, 21.402], [0.74, 0.491, 21.43], [3.097, 1.806, 21.439], [0.762, 3.144, 21.489]]}}], "notes_on_the_results": {"notes": ["the search could add or remove atoms at the chemical potentials given, as if from a reservoir, and the interface energy includes what that gained; had the two crystals been their only source, with pure elements left over, the same cells would give 1.59 J/m², or less if those elements reacted in turn"]}, "run_times": ["structure search with the learned potential PET-MAD, 2 runs (81 to 150 atoms): 481 to 516 s each on 16 vCPUs (AMD EPYC, Intel Xeon).", "r²SCAN relaxation in our DFT code, 2 runs (81 to 150 atoms): 98 to 227 s each on 16 vCPUs (AMD EPYC).", "r²SCAN single point in our DFT code (150 atoms): 1,749 s on 16 vCPUs (AMD EPYC).", "r²SCAN single point in our DFT code (81 atoms): 59 s on 16 vCPUs (AMD EPYC)."]}